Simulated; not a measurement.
{"material": "amorphous Hf₉₀Nb₁₀ oxide", "nominal_atomic_percent": {"Hf": 29.51, "Nb": 3.28, "O": 67.21}, "how_its_cells_were_made": "The learned potential PET-MAD-S 1.6 cooled 6 melts of about 100 atoms (starting temperature 4100 to 4400 K) at 91 to 96 K/ps, with its pressure corrected to DFT's, to 45% of their starting temperature, and then to 300 K in a few ps. VASP, in r²SCAN+rVV10 without spin, then relaxed each glass's atoms and volume at 0 K. Springs kept the hot anions from pairing. So fast a quench leaves more disorder than a real glass has, and the composition may really crystallise or unmix.", "cell": "Number 3 of 6. One cell's values scatter about the glass's.", "atoms_in_the_cell": {"Hf": 29, "Nb": 4, "O": 68}, "structure": {"method": "A learned potential's quench, last relaxed in r²SCAN+rVV10 by our DFT code.", "cubic_cell_side_angstrom": 10.676, "positions_angstrom": {"Hf": [[8.74, 8.45, 9.52], [4.38, 2.48, 7.67], [0.76, 1.55, 2.58], [6.43, 8.25, 6.9], [0.53, 7.82, 5.82], [9.66, 1.55, 9.52], [1.52, 4.25, 0.79], [4.86, 5.35, 10.09], [2.62, 9.42, 2.84], [4.4, 3.19, 2.11], [8.3, 7.41, 4.34], [1.12, 0.74, 5.77], [7.32, 5.96, 1.41], [6.89, 2.78, 10.66], [10.52, 4.99, 3.67], [3.08, 6.43, 3.91], [3.39, 0.82, 0.09], [5.62, 5.28, 6.64], [1.76, 6.83, 9.15], [6.71, 0.4, 8.43], [10.53, 7.07, 1.14], [2.89, 3.6, 4.95], [3.24, 9.96, 7.63], [5.37, 1.37, 4.73], [5.81, 9.08, 3.07], [8.33, 10.49, 5.01], [4.73, 8.47, 10.12], [0.61, 9.86, 0.07], [9.16, 2.75, 6.55]], "Nb": [[7.99, 2.72, 3.42], [8.32, 10.6, 1.74], [8.57, 5.07, 8.73], [1.45, 3.27, 8.47]], "O": [[1.54, 5.16, 4.73], [4.1, 5.96, 5.51], [4.71, 4.41, 8.27], [1.25, 2.43, 4.54], [5.93, 4.34, 1.14], [0.63, 2.78, 10.17], [6.78, 0.34, 3.61], [0.25, 8.02, 9.83], [3.01, 2.26, 9.19], [7.77, 0.78, 10.24], [4.88, 3.35, 5.84], [8.3, 1.67, 7.97], [9.45, 8.78, 5.5], [3.5, 6.8, 10.38], [3.74, 2.12, 3.82], [6.94, 4.86, 9.76], [7.56, 1.96, 5.3], [9.32, 1.13, 3.29], [8.69, 6.91, 8.17], [1.97, 10.6, 9.5], [5.89, 6.98, 0.3], [4.08, 7.87, 2.95], [1.19, 6.78, 7.31], [3.6, 4.63, 3.27], [1.46, 9.56, 6.57], [4.68, 9.05, 6.67], [0.28, 1.87, 7.67], [6.07, 2.91, 3.45], [1.77, 7.99, 4.24], [9.3, 9.06, 0.77], [1.29, 10.64, 3.89], [9.38, 3.6, 4.68], [6.79, 7.17, 2.88], [0.36, 5.66, 10.51], [6.7, 9.72, 1.35], [2.96, 1.1, 6.62], [5.56, 6.76, 8.04], [2.5, 3.57, 6.93], [7.59, 9.99, 6.94], [0.17, 3.48, 2.23], [3.08, 8.36, 8.76], [2.14, 4.83, 9.23], [5.04, 1.77, 0.79], [4.31, 10.29, 3.79], [8.67, 6.68, 0.06], [7.01, 6.55, 5.76], [1.23, 5.84, 2.22], [5.9, 2.24, 9.01], [2.45, 2.44, 1.54], [3.97, 9.58, 0.92], [8.13, 4.38, 2.55], [7.72, 1.9, 1.66], [7.66, 4.35, 7.25], [9.9, 6.35, 5.09], [1.91, 0.17, 1.46], [9.83, 0.9, 5.81], [6.78, 8.85, 4.87], [6.76, 8.97, 9.08], [9.82, 10.18, 9.16], [10.16, 0.78, 0.88], [5.52, 1.0, 6.78], [4.62, 10.53, 9.18], [3.55, 4.38, 0.6], [8.65, 9.34, 3.21], [1.25, 8.48, 1.51], [8.76, 3.34, 10.03], [10.14, 4.19, 7.92], [9.32, 6.53, 2.66]]}}, "density": {"method": "The volume that VASP's r²SCAN+rVV10 gave after the learned potential's quench.", "known_error": "It was 4% from the measured density (root mean square) in 45 oxide glasses and dense films.", "g_per_cm3": 9.06}, "thermal_conductivity": {"method": "Calculated by the harmonic theory of Allen and Feldman, in r²SCAN+rVV10 without spin, by our plane-wave PAW DFT code. That relaxed the cell's atoms again at its volume, to 0.003 eV/Å, and found its force constants by perturbation theory, at 500 eV and Γ. They were interpolated to 4×4×4 wavevectors, with the long-ranged forces of the Born charges. A mode's diffusivity sums its couplings to the others by the heat flux, and we gave that sum's delta function a Gaussian's standard deviation of 1.1 meV, which is four spacings of the lower half of the modes. The modes have Bose–Einstein statistics, and the structure is frozen at every temperature. Anharmonicity, the long free paths of sound waves, any electrons' heat and a film's interfaces are left out.", "known_error": "It usually reads low, and it failed its check on films. For about 55 bulk oxide glasses at room temperature, it gave a median 0.8 of the measured value, and 0.65 to 1.1 for eight in ten. About a quarter of those were measured as diffusivities, which we multiplied by our own heat capacities. For 19 oxide and nitride films the median was 0.8 too, but that range was 0.5 to 1.6, and it predicted the changes between one laboratory's films no better than assuming none. In–Zn and In–Ga–Zn oxides read 0.45 to 0.75, and no oxide of Hf or Zr could be checked. Other temperatures are nearly unchecked, and the cold values can be much lower still, as Si₃N₄'s was at 100 K.", "at_300_k_w_per_m_k": 0.877, "along_x_y_and_z_at_300_k_w_per_m_k": [0.83, 0.994, 0.808], "by_temperature_w_per_m_k": {"100 K": 0.418, "150 K": 0.584, "200 K": 0.713, "250 K": 0.809, "300 K": 0.877, "400 K": 0.964, "500 K": 1.01, "600 K": 1.04}}, "dielectric_response": {"method": "Perturbation theory in r²SCAN+rVV10 by our DFT code, on a shifted 2×2×2 mesh, with the ions' part from the harmonic modes at Γ. One soft mode can dominate that part in a cell.", "known_error": "These weren't themselves checked against measurements. In 356 oxide cells both constants were a median 2% above those of a method in VASP, whose static constant erred by about 25% against measured oxides. That one was 1.6 to 1.8 times too high for five of nine films with much La or Zr, and only 0.4 to 0.6 of the four highest measured constants, those of Nb₂O₅, SrTa₂O₆, LaLuO₃ and a bismuth borate.", "electronic_dielectric_constant": 4.6, "static_dielectric_constant": 23.0, "mean_born_charges_e": {"Hf": 5.07, "Nb": 6.0, "O": -2.52}}, "run_times": ["r²SCAN+rVV10 relaxation, perturbation theory with a field and Allen–Feldman sums in our DFT code (101 atoms): 898 s on 16 vCPUs (AMD EPYC)."]}